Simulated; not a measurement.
{"formula": "AgCl4F", "space_group": "C2/c", "property": "effective masses", "method": {"name": "r²SCAN+rVV10 without spin–orbit coupling or phonons, as the bare bands' conductivity masses, averaged over each edge's carriers at 300 K", "program": "The DFT code and BoltzTraP2 26.3.1"}, "notes": ["A carrier's mass is the harmonic mean over directions.", "The distance to the next band is the least at one k-point, among the states within 0.1 eV of the edge.", "Coordinates of k are in the reciprocal axes of the conventional cell.", "The remaining notes are on the crystal's structure and ground state.", "r²SCAN+rVV10 puts Cu's and Ag's filled d levels too high, so such a compound's gap is typically 1 to 2 eV too narrow, and can close."], "caution": "Some of these results are doubtful; see the notes after them.", "structure": {"cell": {"a": 10.805, "b": 16.992, "c": 3.91, "beta": 124.45}, "sites": [["Ag", "4e", 0, 0.1826, 0.25], ["Cl", "8f", 0.1666, 0.3401, 0.771], ["Cl", "8f", 0.185, 0.084, 0.2288], ["F", "4e", 0, 0.7461, 0.25]], "relaxed_in": "r²SCAN+rVV10", "starting_structure": "a calculated one from the Alexandria database"}, "values": {"electron_mass_mₑ": 1.4, "electron_masses_by_direction_mₑ": {"along a": 0.65, "along b": 3.1, "normal to the ab plane": 5.1}, "electron_mass_within_layers_mₑ": 1.1, "electron_density_of_states_mass_mₑ": 1.9, "effective_density_of_conduction_states_at_300_K_per_cm3": 6.8e+19, "conduction_bottom_at": "zone-boundary point k = (0, 1, 0)", "distance_to_the_next_conduction_band_eV": 0.47, "hole_mass_mₑ": 3.1, "hole_masses_by_direction_mₑ": {"at 10° from [10−1]": 1.7, "at 23° from the normal to the ab plane": 5.2, "along b": 5.7}, "hole_mass_within_layers_mₑ": 2.6, "hole_density_of_states_mass_mₑ": 3.1, "effective_density_of_valence_states_at_300_K_per_cm3": 1.3e+20, "valence_top_at": "zone-boundary point k = (0, 1, 0)", "distance_to_the_next_valence_band_eV": 0.04}, "ground_state": {"method": "r²SCAN+rVV10", "program": "dft", "energy_above_hull_meV_per_atom": 138, "magnetic_order": "none"}, "notes_on_the_results": {"notes": ["The gap of these bands, 1.55 eV, is well under HSE06's with spin–orbit coupling, 2.81, so their edges may be other states than the real ones, or have other shapes.", "The remaining notes are on the crystal's structure and ground state.", "The crystal's relaxation moved far from the starting structure.", "Another structure of this formula, one from Alexandria in space group P-1, lies 32 meV per atom below the crystal."], "on_the_method": {"known_error": "We have no test on bands as narrow as its holes', whose masses depend strongly on the functional, and whose real carriers often hop as small polarons."}}, "run_times": {"this_property": ["r²SCAN+rVV10 single point with band energies, 5 runs (12 atoms, 45 k-points): from 4 s (bands at 64 k-points) to 15 s (bands at 320 k-points) on 16 vCPUs, summing to 60 s.", "BoltzTraP2, band interpolation and Boltzmann transport (12 atoms, 4 bands, 514 irreducible k-points): 5 s on 4 vCPUs (AMD EPYC).", "Together these used 16 vCPU-minutes."]}}